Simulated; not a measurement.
{"formula": "Ag2HgAuCl6", "space_group": "P1", "property": "altermagnetism and spin splitting", "method": {"name": "r²SCAN+rVV10", "program": "dft", "known_error": "Its classing of a given order agreed with a second analysis for all 137 antiferromagnets in our tests, so it is as sure as the calculated order and structure."}, "notes": ["In the calculated order, spins are opposed in all of the Au–Au pairs at 6.55 Å and in none at 6.70 Å. The real crystal's pattern can be another.", "The values leave out spin–orbit coupling.", "The remaining notes are on the crystal's structure and ground state.", "Without a U, the gap in r²SCAN+rVV10 of a compound with moments on an open d shell can be several times too narrow.", "r²SCAN+rVV10 can choose the wrong magnetic order, or give one to a crystal that really has none."], "caution": "The crystal's structure or ground state is in some doubt; see the notes after the results.", "structure": {"cell": {"a": 6.549, "b": 7.064, "c": 6.699, "alpha": 67.87, "beta": 65.59, "gamma": 63.61}, "sites": [["Ag", "1a", 0, 0, 0], ["Ag", "1a", 0.4532, 0.5081, 0.5419], ["Hg", "1a", 0.157, 0.4232, 0.2015], ["Au", "1a", 0.6502, 0.9389, 0.6941], ["Cl", "1a", 0.0247, 0.7131, 0.7851], ["Cl", "1a", 0.2693, 0.184, 0.6177], ["Cl", "1a", 0.3677, 0.6582, 0.1336], ["Cl", "1a", 0.5846, 0.1817, 0.9141], ["Cl", "1a", 0.7224, 0.7291, 0.4421], ["Cl", "1a", 0.9057, 0.2276, 0.277]], "relaxed_in": "r²SCAN+rVV10", "starting_structure": "a calculated one from the Alexandria database"}, "values": {"is_altermagnet": false, "largest_spin_moment_within_a_sphere_μB": 0.41}, "ground_state": {"method": "r²SCAN+rVV10", "program": "dft", "energy_above_hull_meV_per_atom": 59, "magnetic_order": "antiferromagnetic"}, "notes_on_the_results": {"notes": ["It isn't an altermagnet, since a translation takes one spin's atoms to the other's, which makes the two spins' bands the same at every k-point. None of the orders that were searched is one.", "The remaining notes are on the crystal's structure and ground state.", "The crystal's relaxation moved far from the starting structure."]}}